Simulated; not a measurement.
{"formula": "Pd2PtGe", "space_group": "Fmmm", "property": "band gap", "method": {"name": "HSE06, without phonons or spin–orbit coupling, but for the values that name the coupling", "program": "dft", "known_error": "In our tests HSE06 closed several narrow gaps, of up to 0.3 eV, and an optical one of 0.75 eV. A zero can also be false where the real crystal has a lower symmetry."}, "values": {"band_gap_eV": 0.0, "band_gap_with_spin_orbit_eV": 0.0}, "structure": {"cell": {"a": 7.765, "b": 7.771, "c": 7.976}, "sites": [["Pd", "8f", 0.25, 0.25, 0.25], ["Pd", "8g", 0.189, 0, 0], ["Pt", "8h", 0, 0.3074, 0], ["Ge", "8i", 0, 0, 0.2528]], "relaxed_in": "r²SCAN", "starting_structure": "a calculated one, made by putting other elements into a structure from the Materials Project or the Crystallography Open Database and relaxing it with the learned potential PET-OMat"}, "ground_state": {"method": "r²SCAN", "program": "dft", "energy_above_hull_meV_per_atom": 16, "band_gap_eV": 0.0, "band_gap_with_spin_orbit_eV": 0.0, "magnetic_order": "none"}, "notes_on_the_results": {"notes": ["When HSE06 is made self-consistent with spin–orbit coupling, there is still no gap."]}, "run_times": {"this_property": ["HSE06 single point with band energies (8 atoms, 5×5×5 k-mesh, bands at 9 k-points): 29 s on 16 vCPUs (AMD EPYC).", "r²SCAN+SOC single point with band energies (8 atoms, 6×6×6 k-mesh, with a search for the band edges over many further k-points): 16 s on 16 vCPUs (AMD EPYC).", "HSE06+SOC single point with band energies (8 atoms, 5×5×5 k-mesh, bands at 4 k-points): 96 s on 32 vCPUs (AMD EPYC).", "Together these used 63 vCPU-minutes."]}}